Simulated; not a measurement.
{"formula": "Y2NbPt3Si4", "space_group": "P-4m2", "property": "plasma frequency and Fermi velocity", "method": {"name": "r²SCAN", "program": "The DFT code and BoltzTraP2 26.3.1", "known_error": "In our tests on 28 metals, its plasma frequencies missed the measured ones by 13% in the median and were mostly too high, most of all in the magnets Fe and FeSn, at 1.7 and 2.6 times the measured."}, "notes": ["BoltzTraP2 interpolated the bands from 429 irreducible k-points. The sums over the Fermi surface are at 300 K, without spin–orbit coupling. The plasma frequency is Drude's, unscreened. All electrons are taken to have one mean free path λ, which isn't calculated. Correlations that make electrons heavier are left out.", "These are the figures of the magnetic order that is given, and can change much with that order."], "caution": "The crystal's structure or ground state is in some doubt; see the notes after the results.", "structure": {"cell": {"a": 4.151, "c": 10.276}, "sites": [["Y", "2g", 0, 0.5, 0.2611], ["Nb", "1a", 0, 0, 0], ["Pt", "1b", 0.5, 0.5, 0], ["Pt", "2g", 0, 0.5, 0.6202], ["Si", "1c", 0.5, 0.5, 0.5], ["Si", "1d", 0, 0, 0.5], ["Si", "2g", 0, 0.5, 0.8546]], "relaxed_in": "r²SCAN", "starting_structure": "a calculated one from the Alexandria database"}, "values": {"plasma_frequency_eV": 3.15, "rms_fermi_velocity_1e5_m_per_s": 4.67, "resistivity_times_mean_free_path_1e-16_ohm_m2": 26.8, "lowest_plasma_frequency_eV": 1.18, "highest_plasma_frequency_eV": 3.77, "resistivity_times_mean_free_path_along_best_axis_1e-16_ohm_m2": 18.8, "resistivity_times_mean_free_path_along_worst_axis_1e-16_ohm_m2": 171}, "ground_state": {"method": "r²SCAN", "program": "dft", "energy_above_hull_meV_per_atom": 65, "magnetic_order": "antiferromagnetic", "kind_of_order_is_decided_in_this_method": false}, "notes_on_the_results": {"notes": ["The plasma frequency is 3.77 eV in the ab plane and 1.18 along c, with a root mean square of 3.15. On their own k-mesh, these sums have 0.31 states per eV and atom at the Fermi level.", "The resistivity times λ is 18.8 × 10⁻¹⁶ Ω m² in the ab plane and 171 along c, with a harmonic mean of 26.8.", "The remaining notes are on the crystal's structure and ground state.", "The magnetic order is undecided, since the lowest states are too close to rank with confidence. Only some starts reach its moments, and DFT often gives such a metal moments that the real one lacks, so this one's may not be real."]}, "run_times": {"this_property": ["r²SCAN single point with band energies, 8 runs (20 atoms, 288 k-points, spin-polarised): from 23 s (bands at 40 k-points) to 2.8 min (bands at 320 k-points) on 16 vCPUs (AMD EPYC), summing to 14 min.", "BoltzTraP2, band interpolation and Boltzmann transport, 4 runs (20 atoms, 24 bands): from 5 s (40 irreducible k-points) to 8 s (429 irreducible k-points) on 4 vCPUs (AMD EPYC), summing to 23 s.", "Together these used 3.6 vCPU-hours."]}}